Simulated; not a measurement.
{"formula": "LiAc2BiO6", "space_group": "P2_1/c", "property": "electric field gradients and quadrupole couplings", "method": {"name": "r²SCAN", "program": "dft", "known_error": "In our tests on 74 crystals, 83 quadrupole couplings of various elements lay typically 10% from the measured ones, and within 25% four times in five, though small ones can be far off."}, "notes": ["The gradients are for atoms at rest. Vzz is the tensor's principal value of largest size. A coupling is the size of eQVzz/h, for the isotope's tabulated quadrupole moment Q (Stone, IAEA, INDC(NDS)-0833, 2021, and for Bi arXiv:2503.19488). A site's number counts its element's sites in the structure's order. The gradients are calculated with harder PAW data than usual, which can change the gradients at elements other than Bi by about a tenth.", "Spin–orbit coupling is left out, which can move the gradients at and beside Bi. In our tests it moved some heavy elements' by next to nothing, and Bi's in Bi₂Se₃ by over half.", "The remaining notes are on the crystal's structure and ground state.", "The gap in r²SCAN is typically 20 to 30% too narrow, by our tests."], "caution": "Some of these results are doubtful; see the notes after them.", "structure": {"cell": {"a": 5.843, "b": 5.945, "c": 10.095, "beta": 125.07}, "sites": [["Li", "2a", 0, 0, 0], ["Bi", "2d", 0.5, 0, 0.5], ["Ac", "4e", 0.2394, 0.0444, 0.749], ["O", "4e", 0.169, 0.2028, 0.4558], ["O", "4e", 0.2518, 0.7141, 0.453], ["O", "4e", 0.3392, 0.0258, 0.2537]], "relaxed_in": "r²SCAN", "starting_structure": "a calculated one from the Alexandria database"}, "values": {"sites": {"Li": {"Vzz_1e21_V_per_m2": -0.025, "asymmetry": 0.59, "isotope": "7Li", "quadrupole_coupling_size_MHz": 0.024, "highest_NQR_line_MHz": 0.013}, "Bi": {"Vzz_1e21_V_per_m2": -3.61, "asymmetry": 0.93, "Vzz_axis": "at 38° to its shortest bond (to O)", "isotope": "209Bi", "quadrupole_coupling_size_MHz": 36.9, "highest_NQR_line_MHz": 5.69}, "Ac": {"Vzz_1e21_V_per_m2": -25.0, "asymmetry": 0.4}, "O1": {"Vzz_1e21_V_per_m2": 7.96, "asymmetry": 0.28, "isotope": "17O", "quadrupole_coupling_size_MHz": 4.92, "highest_NQR_line_MHz": 1.45}, "O2": {"Vzz_1e21_V_per_m2": 8.01, "asymmetry": 0.3, "isotope": "17O", "quadrupole_coupling_size_MHz": 4.96, "highest_NQR_line_MHz": 1.46}, "O3": {"Vzz_1e21_V_per_m2": 8.06, "asymmetry": 0.09, "isotope": "17O", "quadrupole_coupling_size_MHz": 4.99, "highest_NQR_line_MHz": 1.49}}}, "ground_state": {"method": "r²SCAN", "program": "dft", "energy_above_hull_meV_per_atom": 0, "magnetic_order": "none"}, "notes_on_the_results": {"notes": ["By Löwdin's projections, Bi's p orbital along the axis of Vzz holds 0.58 electrons, and the two across it 0.57 each on average. These counts move charge from anions to cations, so they compare only between sites with like neighbours, and to about 0.03 electron. In our tests an imbalance of under 0.2 electron followed the gradient poorly.", "Where the asymmetry is near 1, Vzz's sign and axis say little."]}, "run_times": {"this_property": ["r²SCAN single point with electric field gradients (20 atoms, 150 k-points, 800 eV cutoff): 32 s on 16 vCPUs (Intel Xeon).", "r²SCAN single point (20 atoms, 150 k-points): 12 s on 16 vCPUs (AMD EPYC).", "Together these used 12 vCPU-minutes."]}}